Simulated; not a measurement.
{"formula": "Li3CeS3", "space_group": "R-3", "property": "orbital make-up of the electronic states", "method": {"name": "r²SCAN, with Löwdin's projections of the states", "program": "our DFT code", "known_error": "In our tests on 61 crystals, our DFT code and VASP agreed within 0.05 eV on a centre and 1 point on a share nine times in ten, but another choice of orbitals often changes a share by 10 to 60% of itself, and typically moves a centre by 0.1 eV, or by 0.3 for an early metal's d and 0.7 for a metal's p."}, "notes": ["Our DFT code projects the states on free atoms' orbitals, made orthogonal by Löwdin's method, and our own script averages over energy, so counts and shares are approximate.", "A shell's centre is the mean energy of the middle 80% of its filled states, over all its element's atoms, and its marks are the means around their 10% and 90% points. Its count includes its share of the bonds, so a formally empty shell has one too.", "Energies are from the valence-band top, and states are counted down to −12 eV, or −17 for Ce 5d and S 3p. A shell may have gaps between its marks, so its centre is a mean and needn't be a level. Weight in a distant band can pull a mark far out, and the centre too.", "The shares of the highest filled and the lowest empty state are means over any states that are degenerate with them. Those within 0.3 eV can differ, since a flatter band nearby can outweigh that state.", "The rest of the states lies in shells that aren't named, such as most elements' outer s, or in no orbital, as between the atoms. Most metals' empty p shells aren't projected on, so their neighbours' counts and shares take in part of that weight.", "The d shell of Ce is wide enough to take in part of the neighbours' states, so its weight in the filled states can be too high.", "These states are calculated without spin–orbit coupling, which would split Ce 4f.", "The remaining notes are on the crystal's structure and ground state.", "r²SCAN leaves the 4f electron of trivalent Ce at the Fermi level, which can make an insulator a metal. A partly filled 4f shell has several states in r²SCAN, and a calculation can end in one that is up to 0.1 eV per atom above the lowest.", "r²SCAN can choose the wrong magnetic order, or give one to a crystal that really has none."], "caution": "The crystal's structure or ground state is in some doubt; see the notes after the results.", "structure": {"cell": {"a": 7.117, "c": 19.941}, "sites": [["Li", "18f", 0.0102, 0.3076, 0.1234], ["Ce", "6c", 0, 0, 0.3335], ["S", "18f", 0.0038, 0.3625, 0.9136]], "relaxed_in": "r²SCAN", "starting_structure": "a calculated one from the Alexandria database"}, "values": {"filled_shells": {"Ce 5d": {"electrons_per_atom": 1.8, "centre_eV": null, "lower_mark_eV": null, "upper_mark_eV": -2.9}, "Ce 4f": {"electrons_per_atom": 1.2, "centre_eV": -0.35, "lower_mark_eV": -2.6, "upper_mark_eV": 0.0}, "S 3p": {"electrons_per_atom": 5.0, "centre_eV": -3.21, "lower_mark_eV": -4.2, "upper_mark_eV": -2.4}}, "shares_within_0.3_eV_of_the_valence_band_top_percent": {"Ce 4f": 99}, "shares_within_0.3_eV_of_the_conduction_band_bottom_percent": {"Ce 4f": 90, "Ce 5d": 5, "S 3p": 2, "the rest": 2}, "shares_of_the_highest_filled_state_percent": {"Ce 4f": 100}, "shares_of_the_lowest_empty_state_percent": {"Ce 4f": 84, "Ce 5d": 12, "S 3p": 1, "the rest": 3}, "other_spins_edge_below_the_valence_band_top_eV": 2.08, "other_spins_edge_above_the_conduction_band_bottom_eV": 0.52, "top_and_bottom_have_opposite_spins": false}, "ground_state": {"method": "r²SCAN", "program": "our DFT code", "energy_above_hull_meV_per_atom": 29, "magnetic_order": "ferromagnetic", "kind_of_order_is_decided_in_this_method": false}, "notes_on_the_results": {"notes": ["Part of Ce 5d lies far down, among the s bands, which pull its lower mark down to −12.9 eV, and can pull its centre too, which comes out at −4.58 eV, so neither is given as a value.", "The remaining notes are on the crystal's structure and ground state.", "The magnetic order is undecided, since the lowest states are too close to rank with confidence.", "Beside the open 4f shell of trivalent Ce, the gap in r²SCAN usually opens at the 4f levels, and one of this size was typically a third of HSE06's in our tests."]}, "run_times": {"this_property": ["Our DFT code, r²SCAN single point with density of states (14 atoms, 5×5×5 k-mesh, 10×10×10 k-mesh for the density of states, spin-polarised): 68 s on 16 vCPUs (Intel Xeon)."]}}